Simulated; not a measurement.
{"property": "core-level binding energies and their shifts (XPS)", "surface": "α-cristobalite SiO₂(101) with 4.9 single silanols per nm²", "species": "What this step leaves on the surface.", "step": "First ligand exchange, on α-cristobalite SiO₂(101) with 4.9 single silanols per nm²: Mn(MeCp)(CO)₃ binds at O–H and loses MeCp as MeCpH", "equation": "O–H* + Mn(MeCp)(CO)₃ → O–Mn(CO)₃* + MeCpH", "notation": "A star marks what is bound to the surface. MeCp is methylcyclopentadienyl and CO is carbonyl.", "molecules": ["Mn(MeCp)(CO)₃, tricarbonyl(methylcyclopentadienyl)manganese", "MeCpH, 1-methylcyclopentadiene"], "structure_from": "r²SCAN+rVV10 in our DFT code relaxed it, after a search with a learned potential. In that functional the step's energy is +1.74 eV, where a negative one is downhill. That doesn't show that the step occurs, and the product may have lower forms.", "slab": "The slab was cut from the bulk crystal, with two sheets of tetrahedra. Its lowest layers are held at the bulk's places, and their cut bonds are capped with H. Its top was annealed with the learned potential PET-MAD-S 1.6, and r²SCAN+rVV10 then chose among several forms. Here its cell has 67 O, 32 Si, 15 H, Mn and 3 C in all, on 1.63 nm², which makes 0.61 of the added species per nm².", "definition": "A binding energy is the energy that takes one electron out of that atom's core shell, with the other electrons relaxed and the nuclei held, as in the main line of an X-ray photoelectron spectrum (XPS). It counts from the clean face's vacuum level, with the substrate's own lines held where they are on the clean face, as spectra are aligned in practice. A measured spectrum counts from the sample's Fermi level, and so lies several eV lower, so it's the distances between the lines here, the substrate's included, that compare with one. A shift is this line less the other, so that a positive one is a higher binding energy. Its initial-state part is the change in the depth of the shell's Kohn–Sham level without a hole, and its final-state part is the rest, which is negative where the hole is better screened. Satellites, multiplets and vibrations are left out.", "method": "Plane-wave PAW DFT in VASP 6.6.1, in r²SCAN, HSE06 and PBEsol, all on that one structure, with a cutoff of 450 eV, real-space projectors, Gaussian smearing of 0.05 eV, the Γ point, and the Coulomb kernel cut off across the vacuum. The PAW files are O, Si_GW, H, Mn_sv and C. Each energy is the difference of two self-consistent total energies, with and without the hole (ΔSCF). The hole is spherical and has no spin, and the rest of the core is frozen. The runs have no spin. The electron leaves the slab. Our own classical correction turns the thin slab, with a hole in every cell, into a thick solid with one hole. It treats the hole as a charge in a layered dielectric (after Komsa and Pasquarello, Phys. Rev. Lett. 110, 095505, 2013), whose permittivity is the slab's own answer to a field in r²SCAN. With a hole the bands' fillings are held, with few or no empty bands, so VASP's warnings of too few bands and of their order are expected. The energy is minimised until a step gains under 3 meV, or for at most 16 steps (twice, if those still gain over 30), in PBEsol from the ground state's orbitals, and then in each other functional from the last one's. That aims at the state which grows out of the ground state, though where the hole pulls an empty level down, electrons can drift into it. Charges are Bader's, from critic2, and count the hole's own. They're only a rough guide to a shift, since a hole makes its atom's basin swell, and the border between two atoms of one element moves easily. So a species' gain of Bader electrons overstates what the hole draws from the slab, most of all where its atom is bonded to the surface. A bond here is a distance within about 0.4 Å of the sum of two covalent radii.", "scale": "The calculation gives only differences, so each functional is made to match one measured line of each element, which no shift depends on: Mn 2p3/2 at 638.7 eV from the Fermi level in ferromagnetic MnP (as given by Grosvenor, 2008), with HSE06 made to match r²SCAN on Mn(MeCp)(CO)3 gas instead; O 1s at 539.9 eV in H2O gas (as given by Ozaki et al., 2016); C 1s at 290.84 eV in CH4 gas (as given by Wang and Chong, 2025); Si 2p3/2 at 107.1 eV in SiH4 gas (our estimate from the 107.3 eV that Ozaki et al., 2016 give for Si 2p, which we take for the doublet's centre). ", "known_errors": "Our lab check was on OH, water and small molecules on oxides, half of them on TiO₂. r²SCAN missed 14 measured shifts between two lines of one element in one sample by 0.30 eV on average, or 11% of their mean size (HSE06 by 0.31 eV and PBEsol by 0.29 eV), and by 1.1 at most, and had the right sign in 14 of the 14 of 0.2 eV or more. It missed 4 distances between lines of unlike elements by 0.34 eV on average, or 0.16% (HSE06 by 0.26 eV and PBEsol by 0.53 eV), and by 0.5 at most. That met our own marks. It had no case like this one, with such a species on this sort of substrate, so these values' errors may be larger. A transition metal's own line in a compound is less sure: r²SCAN missed 6 measured shifts of Ti, Cr, Fe and Co between gases by 0.45 eV on average, or 18% (HSE06 by 0.30 eV). The scale of Mn is set in a metallic crystal, and carries over to other materials less well. On such scales r²SCAN's binding energies of gases were off from measurements by -0.1 to +0.1 eV for Sn, -1.2 to -0.3 eV for Ti, -1.1 to -0.3 eV for Cr, +0.3 to +0.4 eV for Fe and +0.2 to +0.9 eV for Co (at most 0.3%), and no other element was tested. A distance between such a line and another element's has that error too, and shifts between like compounds should be surer. On the molecules by which we chose the PAW files, r²SCAN's shifts differed on average from those of all-electron PySCF, whose whole core relaxes, by 0.03 eV for O (2%; 8 molecules; 0.05 eV in the final-state part alone), 0.05 eV for C (1%; 10 molecules; 0.03 eV in the final-state part alone) and 0.18 eV for Si (7%; 6 molecules; 0.11 eV in the final-state part alone). No all-electron calculation has tested the frozen core of Mn. In tests on a few insulators and semiconductors, a line moved by 0.03 eV on average and 0.16 at most with the holes twice as far apart, at the same coverage (21 holes, in PBEsol); by 0.03 eV on average and 0.10 at most with a thicker slab (9 holes, in PBEsol); by 0.01 eV on average and 0.08 at most with a finer k-mesh (15 holes, in PBEsol); by 0.03 eV on average and 0.13 at most with a cutoff of 600 eV and exact projectors (9 holes, in r²SCAN). Between our thin slabs of one compound, the distance of the substrate's own lines from each other varies by up to about 0.4 eV (0.7 in SrTiO₃). No shift of a surface species from a free molecule was checked against measurements, and such a one also has the error of the face's vacuum level. The lines are for this coverage, and include the field of the species in the other cells. In three PBEsol tests outside metals, a quarter of the coverage moved a line by 0.14 to 0.37 eV, or 14 to 27% of the species' change to the vacuum level. A line also depends on its structure: bonds 0.02 Å shorter moved one molecule's Hf 4f by 0.22 eV.", "substrate": {"about": "Its own lines are of a hole on one atom near the clean slab's middle, which is only 4 Å under its outermost atoms, moved by their initial-state shifts to the mean of that element's atoms there.", "binding_energy_eV": {"Si 2p3/2": {"r²SCAN": 108.64, "HSE06": 108.69, "PBEsol": 108.4}, "O 1s": {"r²SCAN": 537.97, "HSE06": 537.95, "PBEsol": 537.94}}, "electronic_permittivity_in_the_slab's_middle_in_r²SCAN": 2.2, "change_of_the_vacuum_level_from_the_clean_face's_in_r²SCAN_eV": 0.08}, "lines": [{"line": "Mn 2p3/2", "atom": "Mn1", "which_is": "Mn in C3MnO3, bonded to 3 C, and to 2 O of the surface", "atoms_like_it_with_itself": 1, "bond_lengths_ang": {"C": [1.75, 1.76, 1.77], "surface O": [1.82, 2.35]}, "height_over_the_clean_face's_outermost_heavy_atom_ang": 1.0, "binding_energy_eV": {"r²SCAN": 646.81, "HSE06": 646.84, "PBEsol": 646.82}, "shifts": [{"from": "free Mn(MeCp)(CO)3's Mn bonded to 8 C", "eV": {"r²SCAN": 0.77, "HSE06": 0.8, "PBEsol": 0.64}, "initial-state_part_in_r²SCAN_eV": 1.02, "final-state_part_in_r²SCAN_eV": -0.25}], "in_r²SCAN": {"bader_charge_without_and_with_the_hole_e": [1.21, 1.12], "species'_gain_of_bader_electrons_with_the_hole": 0.28, "correction_for_the_hole's_images_already_included_eV": 2.21}}, {"line": "O 1s", "atom": "O2", "which_is": "O in C3MnO3, bonded to C", "atoms_like_it_with_itself": 3, "bond_lengths_ang": {"C": [1.15]}, "height_over_the_clean_face's_outermost_heavy_atom_ang": 1.2, "binding_energy_eV": {"r²SCAN": 539.02, "HSE06": 539.2, "PBEsol": 538.88}, "shifts": [{"from": "the substrate's own line", "eV": {"r²SCAN": 1.05, "HSE06": 1.25, "PBEsol": 0.94}, "initial-state_part_in_r²SCAN_eV": 1.55, "final-state_part_in_r²SCAN_eV": -0.5}, {"from": "free Mn(MeCp)(CO)3's O bonded to C", "eV": {"r²SCAN": 0.24, "HSE06": 0.34, "PBEsol": 0.11}, "initial-state_part_in_r²SCAN_eV": 0.72, "final-state_part_in_r²SCAN_eV": -0.48}], "in_r²SCAN": {"bader_charge_without_and_with_the_hole_e": [-1.16, -0.68], "species'_gain_of_bader_electrons_with_the_hole": 0.22, "range_of_the_like_atoms'_initial-state_shifts_from_this_one_eV": [-0.02, 0.13], "correction_for_the_hole's_images_already_included_eV": 2.2}}, {"line": "C 1s", "atom": "C3", "which_is": "C in C3MnO3, bonded to O and Mn", "atoms_like_it_with_itself": 3, "bond_lengths_ang": {"O": [1.15], "Mn": [1.76]}, "height_over_the_clean_face's_outermost_heavy_atom_ang": 1.1, "doubt": "Its energy was slow to settle, probably as electrons drifted into a level that the hole pulls down. So every functional's value may include some or all of that transfer, and a measured line may be split, or lie higher. ", "binding_energy_eV": {"r²SCAN": 292.8, "HSE06": 293.35, "PBEsol": 292.67}, "shifts": [{"from": "free Mn(MeCp)(CO)3's C bonded to O and Mn", "eV": {"r²SCAN": 0.24, "HSE06": 0.33, "PBEsol": 0.12}, "initial-state_part_in_r²SCAN_eV": 0.68, "final-state_part_in_r²SCAN_eV": -0.44}], "in_r²SCAN": {"bader_charge_without_and_with_the_hole_e": [0.93, 0.36], "species'_gain_of_bader_electrons_with_the_hole": 0.24, "range_of_the_like_atoms'_initial-state_shifts_from_this_one_eV": [-0.04, 0.08], "correction_for_the_hole's_images_already_included_eV": 2.2}}, {"line": "O 1s", "atom": "O4", "which_is": "surface O bonded to H and Si, and to Mn of the species", "atoms_like_it_with_itself": 1, "bond_lengths_ang": {"H": [0.98], "Si": [1.66], "species Mn": [2.35]}, "hydrogen_bonds": ["donated to O, 2.06 Å from the H"], "height_over_the_clean_face's_outermost_heavy_atom_ang": -0.3, "binding_energy_eV": {"r²SCAN": 538.73, "HSE06": 538.74, "PBEsol": 538.64}, "shifts": [{"from": "the substrate's own line", "eV": {"r²SCAN": 0.76, "HSE06": 0.79, "PBEsol": 0.7}, "initial-state_part_in_r²SCAN_eV": 0.71, "final-state_part_in_r²SCAN_eV": 0.05}], "in_r²SCAN": {"bader_charge_without_and_with_the_hole_e": [-1.47, -0.95], "correction_for_the_hole's_images_already_included_eV": 2.03}}, {"line": "O 1s", "atom": "O5", "which_is": "surface O bonded to Si, and to Mn of the species", "atoms_like_it_with_itself": 1, "bond_lengths_ang": {"Si": [1.59], "species Mn": [1.82]}, "height_over_the_clean_face's_outermost_heavy_atom_ang": -0.2, "binding_energy_eV": {"r²SCAN": 536.27, "HSE06": 536.13, "PBEsol": 536.42}, "shifts": [{"from": "the substrate's own line", "eV": {"r²SCAN": -1.7, "HSE06": -1.82, "PBEsol": -1.52}, "initial-state_part_in_r²SCAN_eV": -0.82, "final-state_part_in_r²SCAN_eV": -0.88}], "in_r²SCAN": {"bader_charge_without_and_with_the_hole_e": [-1.42, -0.83], "correction_for_the_hole's_images_already_included_eV": 2.08}}], "agreement_of_the_functionals": {"shifts_whose_sign_they_agree_on": 6, "shifts_whose_sign_they_disagree_on": 0, "their_mean_span": "0.21 eV, or 27% of the shifts' mean size"}, "clean_face's_top_atoms'_binding_energies_in_r²SCAN_eV": ["O bonded to H and Si, 0.3 Å deep: 538.52", "O bonded to 2 Si, 1.3 Å deep: 538.13", "O bonded to 2 Si, 1.9 Å deep: 538.04", "O bonded to 2 Si, 2.9 Å deep: 537.98"], "structure": {"about": "In Å, with z along the outward normal. The atoms with lines are numbered, and the rest of the species and the slab's nearest atoms follow.", "cell_ang": [[12.857, 0.0, 0.0], [-2.052, 12.692, 0.0], [0.0, 0.0, 22.0]], "atoms": ["Mn1 0.00 0.00 0.00", "O2 -2.41 -1.61 0.25", "C3 -1.43 -1.02 0.15", "O4 0.96 -1.70 -1.31", "O5 0.66 1.23 -1.17", "C -0.78 1.18 1.03", "O -1.33 1.95 1.68", "C 0.65 -0.86 1.40", "O 1.10 -1.40 2.32", "H 1.91 -1.68 -1.09", "Si 0.75 2.22 -2.42", "Si 0.64 -2.42 -2.77", "O 0.98 1.29 -3.74", "O 1.09 -1.38 -3.92", "O 1.46 -3.79 -2.90", "O -0.92 -2.81 -2.90", "O -0.61 3.06 -2.69", "O 1.97 3.29 -2.30", "H -3.47 0.89 -0.56", "O 3.96 -1.64 -1.04", "O 3.08 -0.01 -2.79", "O -3.45 -3.07 -2.33", "O -2.32 -0.68 -2.86", "O -3.09 1.37 -1.30", "Si 1.94 0.02 -3.93", "H -2.81 4.04 -0.70", "H 4.32 -2.52 -0.87", "Si -2.40 -2.25 -3.24"]}, "run_times": ["the ground state of a slab in VASP, in PBEsol and then r²SCAN and then HSE06, with its answer to a field (118 atoms): 1,103 s on 16 vCPUs (Intel Xeon).", "a core hole of a slab in VASP, in PBEsol and then r²SCAN and then HSE06, 5 runs (118 atoms): 870 to 1,525 s each on 16 vCPUs (AMD EPYC, Intel Xeon)."]}